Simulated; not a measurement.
{"formula": "Pb5Te4S", "space_group": "R-3m", "property": "relaxed structure and formation energy", "method": {"name": "r²SCAN+rVV10", "program": "dft"}, "notes": ["A learned potential took the relaxation's first steps, and DFT finished it. No distortion of lower symmetry was looked for, except any that an order of spins or orbitals brings, so the crystal may be unstable against one.", "The values with spin–orbit coupling rest on a further run, with no atom moved. All the others leave it out. In our tests on four compounds of Pb, formation energies lay 0.12 eV per atom below measured enthalpies on average without the coupling, and 0.03 below with it.", "The hull is built from a list of measured and predicted phases of these elements, in the same method. Most of those were relaxed by a learned potential and then loosely by DFT, which in a few left the potential's cell as it was.", "Without spin–orbit coupling, which lowers free atoms of Tl, Pb, Bi and Po, the cohesive energy is too high.", "A label such as Pb1 counts that element's sites, in the structure's order.", "The formation energy is relative to fcc Pb, trigonal Te and orthorhombic S₈.", "Our list of phases has no other structure of this formula, so none was compared.", "Its two gaps alone don't show whether spin–orbit coupling has inverted the bands.", "Without spin–orbit coupling, the gap in r²SCAN+rVV10 of a compound of Pb, Bi or Po can be far wider than the real one, as it is in PbTe and Bi₂Te₃.", "With spin–orbit coupling a gap in r²SCAN+rVV10 is usually too narrow, unless the bands are inverted, so it needn't be nearer the real one than the gap without."], "structure": {"cell": {"a": 4.512, "c": 55.154}, "sites": [["Pb", "3a", 0, 0, 0], ["Pb", "6c", 0, 0, 0.1946], ["Pb", "6c", 0, 0, 0.4026], ["Te", "6c", 0, 0, 0.1039], ["Te", "6c", 0, 0, 0.2987], ["S", "3b", 0, 0, 0.5]], "relaxed_in": "r²SCAN+rVV10", "before_relaxation": {"source": "a calculated one from the Alexandria database", "space_group": "R-3m", "cell": {"a": 4.555, "c": 55.837}, "sites": [["Pb", "3a", 0, 0, 0], ["Pb", "6c", 0, 0, 0.1947], ["Pb", "6c", 0, 0, 0.4025], ["Te", "6c", 0, 0, 0.1038], ["Te", "6c", 0, 0, 0.2987], ["S", "3b", 0, 0, 0.5]]}}, "values": {"formation_energy_eV_per_atom": -0.512, "energy_above_hull_meV_per_atom": 14, "cohesive_energy_eV_per_atom": 3.37, "band_gap_eV": 0.86, "gap_is_direct": false, "least_direct_gap_eV": 0.88, "density_g_per_cm3": 8.09, "volume_Å3_per_atom": 32.42, "magnetic_order": "none", "formation_energy_with_spin_orbit_eV_per_atom": -0.419, "band_gap_with_spin_orbit_eV": 0.06, "least_direct_gap_with_spin_orbit_eV": 0.06, "dimensions_of_bonding": 3, "is_polar": false, "nearest_neighbours_Å": {"Pb–S": 3.03, "Pb–Te": 3.23}, "neighbours": {"Pb1": "6 Te at 3.23 Å [PbTe₆ octahedron]", "Pb2": "3 S at 3.03 Å and 3 Te at 3.24 Å [PbS₃Te₃ octahedron, angles 87 to 96°]", "Pb3": "6 Te at 3.23 Å [PbTe₆ octahedron]", "Te1": "6 Pb (3 at 3.23 and 3 at 3.24 Å)", "Te2": "6 Pb at 3.23 Å", "S": "6 Pb at 3.03 Å"}, "lowest_mixture_of_other_formulas": [{"formula": "PbTe", "space_group": "Fm-3m", "share_of_atoms": 0.8, "formation_energy_eV_per_atom": -0.489, "structure_is_from": "the Materials Project"}, {"formula": "PbS", "space_group": "Fm-3m", "share_of_atoms": 0.2, "formation_energy_eV_per_atom": -0.671, "structure_is_from": "the Materials Project"}], "energy_above_that_mixture_meV_per_atom": 14}, "notes_on_the_results": {"notes": ["Through their 6 Te, Pb1 and Pb3 each share edges with 12 Pb, and corners with 6 Pb (Pb–Te–Pb 180°). Through its 3 Te and 3 S, Pb2 shares edges with 12 Pb, and corners with 6 Pb (Pb–S/Te–Pb 180°).", "The relaxed crystal is itself among the listed phases, one from Alexandria.", "No moments survive from a start with parallel spins.", "The band gap is indirect, from the zone-boundary point k = (0, 0, 1.5) to the zone-boundary point k = (0.5, 0, 0.5). The least direct gap lies at the zone-boundary point k = (0, 0, 1.5). Here k is in the reciprocal axes of the conventional cell."], "on_the_method": {"known_error": "On compounds with a large volume per atom in our tests, it missed measured formation enthalpies by 0.06 eV per atom and volumes by 1.7% on average. Its competing phases and elements may have used any of our builds. Put on one zero, their energies agreed within 0.13 meV per atom in nine of ten, but about one magnetic run in fifty ended in another state."}}, "run_times": {"relaxation_and_ground_state": ["The learned potential PET-MAD, first guess at the structure, which DFT may not use (10 atoms): 14 s on 4 vCPUs (Intel Xeon).", "r²SCAN+rVV10 single point, 2 runs (10 atoms): 8 s (49 k-points) and 21 s (25 k-points, spin-polarised) on 4 vCPUs (Intel Xeon).", "r²SCAN+rVV10 relaxation (10 atoms, 25 k-points, 5 steps): 25 s on 4 vCPUs (Intel Xeon).", "r²SCAN+rVV10 relaxation (10 atoms, 128 k-points, 4 steps): 10 s on 16 vCPUs (Intel Xeon).", "r²SCAN+rVV10 single point with band energies (10 atoms, 100 k-points, bands at 58 k-points): 12 s on 16 vCPUs (Intel Xeon).", "r²SCAN+rVV10 single point with band energies (10 atoms, 100 k-points, bands at 28 k-points): 38 s on 4 vCPUs (Intel Xeon).", "r²SCAN+rVV10+SOC single point with band energies, 2 runs (10 atoms, 49 k-points): 9 s (bands at 7 k-points) and 22 s (with a search for the band edges over many further k-points) on 16 vCPUs (Intel Xeon).", "Together these used 21 vCPU-minutes."]}}